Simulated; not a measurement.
{"series": "O in place of N, in a stack of amorphous Ta₂O₅ between TiN(001) electrodes with 5.2 more O per nm², by its depth", "what_changes": "its depth", "about": "These values are gathered from the members' own records, and the series may have further members that aren't given here. A pair of members is compared in the methods that have both. The methods disagree on it if two put it in opposite orders, each by more than any stated margin, and it's otherwise too close to tell if one is within that margin. Signs are counted likewise. A percentage is null where the mean size is within the margin. Agreement between methods doesn't show that they're right.", "quantities": [{"quantity": "the formation energy at the electrode's Fermi level, with atoms from their elements, in eV", "methods_and_checks": ["Plane-wave PAW DFT, with waves that fade out about a cutoff of 510 eV and end at 561, a shifted 2×2×1 k-mesh and 0.2 eV of Gaussian smearing, extrapolated to none. The meta-GGA r²SCAN relaxed all the atoms, and so did the screened hybrid HSE06 for a defect that was put over 3.5 Å into the oxide. The other values, with the meta-GGA LAK's and the GGA PBEsol's, are single points on r²SCAN's structures. Each functional's last run had a search for lower electronic states, and a free spin unless a note says otherwise. A hybrid gives the oxide the widest gap of these, and is the least suited to the metal. Against 10 measured barriers for electrons, in stacks with stoichiometric interfaces, HSE06 was 1.34 eV off on average (42% of their size), mostly too low. That failed our check, as it did no better between like cases than predicting no change. Against 8 measured barriers for electrons, in stacks with oxidised interfaces, HSE06 was 0.80 eV off on average (25% of their size), mostly too low. That failed our check, as it did no better between like cases than predicting no change. A defect's shift of the barrier had the measured sign in 9 of 9 cases in HSE06, as a median over sites, though 7 of those medians were under 0.1 eV. No formation energy or size of a shift was checked. The members also differ in their sites' own bonding. The cell is neutral, so any charge on the defect comes from the electrodes, whose Fermi level sets it. Every value is for this cell's 8.6 × 10¹³ defects per cm², with no correction to a lone defect. Inside the oxide that density favours smaller charges, lowers a positive defect's levels and raises a negative one's. No value has vibrations or temperature."], "members": [{"member": "4.3 Å inside the electrode from interface 1, where N60 had six Ti", "HSE06": -1.47, "LAK": -1.63, "r²SCAN": -1.6, "PBEsol": -1.48}, {"member": "in the electrode's outer plane at interface 1, where N111 had five Ti", "HSE06": -2.54, "LAK": -2.65, "r²SCAN": -2.61, "PBEsol": -2.55}], "agreement": {"margin": 0.05, "all methods": {"on_each_member's_sign": {"agree": 2, "disagree": 0}, "on_each_pair's_order": {"agree": 1, "disagree": 0}}, "LAK against HSE06": {"on_each_member's_sign": {"agree": 2, "disagree": 0}, "on_each_pair's_order": {"agree": 1, "disagree": 0}, "mean_difference": -0.135, "mean_absolute_difference_as_percent_of_the_mean_size": 6.7, "mean_absolute_difference_in_changes_between_members_as_percent_of_their_mean_size": 4.7}, "r²SCAN against HSE06": {"on_each_member's_sign": {"agree": 2, "disagree": 0}, "on_each_pair's_order": {"agree": 1, "disagree": 0}, "mean_difference": -0.1, "mean_absolute_difference_as_percent_of_the_mean_size": 5.0, "mean_absolute_difference_in_changes_between_members_as_percent_of_their_mean_size": 5.6}, "PBEsol against HSE06": {"on_each_member's_sign": {"agree": 2, "disagree": 0}, "on_each_pair's_order": {"agree": 1, "disagree": 0}, "mean_difference": -0.01, "mean_absolute_difference_as_percent_of_the_mean_size": 0.5, "mean_absolute_difference_in_changes_between_members_as_percent_of_their_mean_size": 0.0}}}, {"quantity": "the shift of the electron barrier at the nearer interface, in eV", "methods_and_checks": ["Plane-wave PAW DFT, with waves that fade out about a cutoff of 510 eV and end at 561, a shifted 2×2×1 k-mesh and 0.2 eV of Gaussian smearing, extrapolated to none. The meta-GGA r²SCAN relaxed all the atoms, and so did the screened hybrid HSE06 for a defect that was put over 3.5 Å into the oxide. The other values, with the meta-GGA LAK's and the GGA PBEsol's, are single points on r²SCAN's structures. Each functional's last run had a search for lower electronic states, and a free spin unless a note says otherwise. A hybrid gives the oxide the widest gap of these, and is the least suited to the metal. Against 10 measured barriers for electrons, in stacks with stoichiometric interfaces, HSE06 was 1.34 eV off on average (42% of their size), mostly too low. That failed our check, as it did no better between like cases than predicting no change. Against 8 measured barriers for electrons, in stacks with oxidised interfaces, HSE06 was 0.80 eV off on average (25% of their size), mostly too low. That failed our check, as it did no better between like cases than predicting no change. A defect's shift of the barrier had the measured sign in 9 of 9 cases in HSE06, as a median over sites, though 7 of those medians were under 0.1 eV. No formation energy or size of a shift was checked. The members also differ in their sites' own bonding. The cell is neutral, so any charge on the defect comes from the electrodes, whose Fermi level sets it. Every value is for this cell's 8.6 × 10¹³ defects per cm², with no correction to a lone defect. Inside the oxide that density favours smaller charges, lowers a positive defect's levels and raises a negative one's. No value has vibrations or temperature."], "members": [{"member": "4.3 Å inside the electrode from interface 1, where N60 had six Ti", "HSE06": 0.0, "LAK": 0.0, "r²SCAN": 0.0, "PBEsol": 0.0}, {"member": "in the electrode's outer plane at interface 1, where N111 had five Ti", "HSE06": 0.0, "LAK": -0.01, "r²SCAN": -0.01, "PBEsol": -0.02}], "agreement": {"margin": 0.02, "all methods": {"on_each_member's_sign": {"agree": 0, "disagree": 0, "too_close_to_tell": 2}, "on_each_pair's_order": {"agree": 0, "disagree": 0, "too_close_to_tell": 1}}, "LAK against HSE06": {"on_each_member's_sign": {"agree": 0, "disagree": 0, "too_close_to_tell": 2}, "on_each_pair's_order": {"agree": 0, "disagree": 0, "too_close_to_tell": 1}, "mean_difference": -0.005, "mean_absolute_difference_as_percent_of_the_mean_size": null, "mean_absolute_difference_in_changes_between_members_as_percent_of_their_mean_size": null}, "r²SCAN against HSE06": {"on_each_member's_sign": {"agree": 0, "disagree": 0, "too_close_to_tell": 2}, "on_each_pair's_order": {"agree": 0, "disagree": 0, "too_close_to_tell": 1}, "mean_difference": -0.005, "mean_absolute_difference_as_percent_of_the_mean_size": null, "mean_absolute_difference_in_changes_between_members_as_percent_of_their_mean_size": null}, "PBEsol against HSE06": {"on_each_member's_sign": {"agree": 0, "disagree": 0, "too_close_to_tell": 2}, "on_each_pair's_order": {"agree": 0, "disagree": 0, "too_close_to_tell": 1}, "mean_difference": -0.01, "mean_absolute_difference_as_percent_of_the_mean_size": null, "mean_absolute_difference_in_changes_between_members_as_percent_of_their_mean_size": null}}}]}